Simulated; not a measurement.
{"material": "amorphous Al₆₉Si₃₁ oxide", "family": "silicate glasses and oxynitrides", "design": {"base": "Al", "second": "Si", "second_percent": 31, "third": null, "third_percent": 0, "fourth": null, "fourth_percent": 0, "nitrogen": 0}, "nominal_atomic_percent": {"Al": 25.99, "O": 62.34, "Si": 11.68}, "method": "One cell of this glass, which learned potentials quenched from the melt and DFT then relaxed. One cell's values scatter about the glass's. Springs kept the hot anions from pairing. So fast a quench leaves more disorder than a real glass has, and the composition may really crystallise or unmix. VASP then calculated the cells in r²SCAN+rVV10 at one k-point, without spin. A cell counts as relaxed if no force is over 0.15 eV/Å. A learned potential proposes how the ions follow a strain or a field, and directions in which it slides are pinned. That can leave one cell's modulus a fifth too high. The moduli are Voigt's averages, an upper bound. Neighbours are counted within 1.32 times the cation's usual distance to its three nearest anions, and their means are over the cations. The mean bond length averages each kind of bond's median. The formation energy is from the elements' crystals and molecules, whose runs had their own cutoff and k-meshes, with no correction. The electrons' responses are plain r²SCAN's. The spectrum is of independent electrons on a finer mesh, with the empty bands raised by HSE06's shift. Tauc's line is fitted where α is 30,000 to 200,000 per cm, and no gap is given where it ends well below the cells' lowest transitions. The index is at 633 nm, from ε∞ in a finite field, with that spectrum's dispersion.", "check_against_measurements": {"summary": "Against measurements on dense films and bulk glasses of oxides and oxynitrides, this method's mean error, and its root-mean-square error in a change, were: density 1% low and 5% (45 cases); Young's modulus 18% low and 21% (29 cases); index 1% high and 3% (34 cases); dielectric constant κ 3% low and 37% (76 cases); Tauc gap 13% low and 23% (31 cases, and 1 with no value). Over amorphous materials of all sorts, they were 1% high and 2% for 50 bond lengths, and 1% high and 13% for 53 coordination numbers. No formation energy or thermal conductivity was compared.", "properties": {"density": {"bar": "met", "least_change_taken_as_resolved": "12%"}, "Young's modulus": {"bar": "missed, with an error in a change of 21% (23% among films), against a bar of 11% and 64% for predicting no change", "least_change_taken_as_resolved": "26%"}, "refractive index": {"bar": "missed, with an error in a change of 4.1% among films, against a bar of 3.5% and 19% for predicting no change", "least_change_taken_as_resolved": "7%"}, "dielectric constant κ": {"bar": "missed, with an error in a change of 37% (45% among films), against a bar of 15% and 90% for predicting no change", "least_change_taken_as_resolved": "57%"}, "Tauc gap": {"bar": "missed, with an error in a change of 23%, against a bar of 9% and 39% for predicting no change", "least_change_taken_as_resolved": "26%"}, "mean bond length": {"bar": "missed, with an error in a change of 2.7% among films, against a bar of 2% and 22% for predicting no change", "least_change_taken_as_resolved": "4%"}, "mean coordination number": {"bar": "missed, with an error in a change of 13% (15% among films), against a bar of 10% and 69% for predicting no change", "least_change_taken_as_resolved": "17%"}}}, "atoms_in_the_cell": {"Al": 26, "O": 63, "Si": 12}, "density_g_per_cm3": 2.836, "youngs_modulus_gpa": 120.74, "mean_coordination": 4.289, "mean_bond_length_angstrom": 1.748, "formation_energy_ev_per_atom": -3.098, "bulk_modulus_gpa": 81.664, "shear_modulus_gpa": 48.158, "failures": [], "structure_from_the_learned_potential": {"cubic_cell_side_angstrom": 10.634, "positions_angstrom": {"Al": [[4.573, 8.678, 5.128], [3.576, 2.027, 9.269], [7.615, 4.256, 4.612], [3.25, 9.437, 9.981], [3.388, 0.995, 1.605], [6.521, 6.798, 5.48], [9.553, 2.774, 2.571], [10.293, 8.596, 3.324], [6.834, 9.57, 6.883], [3.763, 10.614, 7.178], [9.434, 8.059, 6.367], [7.41, 1.802, 5.767], [3.5, 6.139, 1.548], [3.75, 5.962, 6.944], [2.401, 9.174, 2.58], [6.793, 1.144, 9.448], [0.923, 8.029, 0.587], [7.781, 0.196, 1.664], [4.275, 3.623, 1.305], [0.395, 9.33, 8.538], [0.815, 5.51, 5.636], [8.566, 7.622, 1.473], [2.801, 4.524, 4.22], [7.603, 9.544, 4.149], [6.312, 9.256, 9.962], [10.288, 5.3, 2.911]], "O": [[6.889, 2.587, 4.15], [5.86, 4.274, 1.732], [10.44, 0.026, 9.415], [5.004, 6.753, 2.112], [3.166, 0.212, 8.859], [3.662, 5.045, 0.101], [2.749, 6.138, 8.395], [5.284, 1.896, 9.338], [1.194, 8.703, 4.243], [0.187, 2.507, 10.1], [1.061, 5.192, 3.884], [0.612, 9.188, 1.893], [8.159, 6.277, 8.902], [7.538, 6.29, 1.519], [3.255, 2.3, 0.458], [4.815, 4.756, 7.553], [9.581, 8.3, 8.326], [6.7, 5.689, 3.92], [7.602, 7.957, 6.616], [6.885, 10.17, 8.517], [3.711, 9.032, 3.694], [9.92, 7.423, 0.13], [1.106, 5.062, 10.162], [0.021, 3.978, 1.681], [2.578, 5.655, 5.67], [0.583, 3.863, 6.12], [7.042, 5.052, 6.192], [3.53, 1.678, 6.803], [7.58, 0.07, 5.69], [2.436, 2.634, 4.49], [9.196, 8.893, 4.701], [2.855, 9.309, 6.333], [2.297, 7.401, 1.498], [8.436, 9.238, 2.327], [4.769, 1.216, 4.671], [2.708, 3.451, 8.794], [10.292, 1.809, 7.557], [4.749, 8.652, 9.726], [6.254, 2.546, 6.794], [10.615, 1.933, 3.61], [6.714, 0.233, 3.144], [0.348, 9.199, 6.75], [7.728, 8.31, 10.437], [8.383, 1.776, 9.327], [1.605, 8.667, 9.685], [4.356, 3.86, 5.024], [1.283, 0.481, 5.31], [10.169, 6.578, 5.95], [5.161, 9.79, 6.5], [6.975, 4.056, 8.754], [3.275, 4.613, 2.514], [4.843, 1.91, 2.223], [3.21, 9.991, 1.024], [9.852, 6.989, 2.657], [9.102, 4.473, 10.456], [6.691, 0.067, 0.316], [8.719, 2.967, 5.779], [6.328, 8.396, 4.501], [2.212, 0.632, 2.869], [8.96, 4.248, 3.454], [9.492, 4.263, 7.947], [4.822, 7.086, 6.021], [8.625, 1.656, 1.708]], "Si": [[6.207, 4.083, 7.321], [6.247, 5.744, 2.28], [2.614, 4.91, 9.428], [5.798, 1.555, 3.476], [3.877, 2.387, 5.41], [0.004, 3.996, 0.04], [1.446, 9.545, 5.597], [9.946, 1.514, 9.133], [8.398, 4.691, 9.03], [8.835, 7.552, 9.518], [9.977, 3.214, 6.82], [1.403, 1.438, 4.027]]}}, "structure_relaxed_by_dft": {"cubic_cell_side_angstrom": 10.621, "positions_angstrom": {"Al": [[4.573, 8.673, 5.123], [3.56, 2.02, 9.252], [7.608, 4.251, 4.615], [3.24, 9.418, 9.967], [3.378, 0.991, 1.6], [6.519, 6.795, 5.472], [9.537, 2.775, 2.571], [10.284, 8.588, 3.32], [6.832, 9.563, 6.876], [3.758, 10.595, 7.173], [9.426, 8.054, 6.357], [7.415, 1.802, 5.762], [3.481, 6.12, 1.546], [3.749, 5.962, 6.931], [2.402, 9.162, 2.578], [6.781, 1.144, 9.44], [0.916, 8.021, 0.592], [7.766, 0.198, 1.659], [4.272, 3.61, 1.293], [0.4, 9.311, 8.525], [0.826, 5.51, 5.625], [8.551, 7.621, 1.468], [2.8, 4.517, 4.211], [7.599, 9.535, 4.141], [6.299, 9.244, 9.951], [10.275, 5.301, 2.91]], "O": [[6.885, 2.588, 4.148], [5.855, 4.259, 1.735], [10.433, 0.015, 9.412], [4.978, 6.734, 2.126], [3.148, 0.208, 8.85], [3.659, 5.041, 0.09], [2.734, 6.136, 8.372], [5.269, 1.888, 9.316], [1.201, 8.672, 4.233], [0.188, 2.5, 10.094], [1.062, 5.178, 3.875], [0.611, 9.184, 1.894], [8.145, 6.274, 8.886], [7.516, 6.295, 1.519], [3.249, 2.297, 0.45], [4.803, 4.756, 7.555], [9.563, 8.3, 8.31], [6.694, 5.683, 3.922], [7.598, 7.952, 6.608], [6.883, 10.16, 8.512], [3.71, 9.044, 3.696], [9.906, 7.416, 0.13], [1.104, 5.057, 10.149], [0.019, 3.975, 1.685], [2.587, 5.66, 5.651], [0.605, 3.865, 6.127], [7.034, 5.053, 6.192], [3.528, 1.672, 6.8], [7.576, 0.071, 5.681], [2.435, 2.633, 4.489], [9.193, 8.891, 4.696], [2.862, 9.282, 6.327], [2.286, 7.388, 1.503], [8.427, 9.234, 2.323], [4.764, 1.217, 4.665], [2.695, 3.443, 8.772], [10.287, 1.799, 7.547], [4.738, 8.637, 9.699], [6.253, 2.548, 6.78], [10.596, 1.939, 3.617], [6.712, 0.234, 3.141], [0.353, 9.177, 6.741], [7.715, 8.304, 10.428], [8.372, 1.765, 9.313], [1.603, 8.65, 9.679], [4.359, 3.861, 5.015], [1.284, 0.468, 5.299], [10.162, 6.571, 5.937], [5.162, 9.786, 6.49], [6.963, 4.051, 8.755], [3.266, 4.591, 2.501], [4.833, 1.906, 2.216], [3.206, 9.973, 1.021], [9.837, 6.985, 2.653], [9.088, 4.47, 10.453], [6.667, 0.069, 0.318], [8.718, 2.974, 5.773], [6.323, 8.386, 4.491], [2.204, 0.635, 2.861], [8.949, 4.25, 3.453], [9.487, 4.256, 7.946], [4.823, 7.084, 6.021], [8.614, 1.657, 1.704]], "Si": [[6.197, 4.083, 7.319], [6.234, 5.736, 2.283], [2.607, 4.905, 9.407], [5.792, 1.556, 3.47], [3.876, 2.388, 5.409], [0.005, 3.991, 0.044], [1.453, 9.519, 5.586], [9.94, 1.504, 9.126], [8.388, 4.69, 9.024], [8.821, 7.55, 9.503], [9.98, 3.212, 6.816], [1.399, 1.438, 4.025]]}}, "run_times": ["melt and quench on the learned potential PET-MAD-S 1.6, 6 runs (98 to 101 atoms): 2,888 to 3,543 s each on 4 vCPUs (Intel Xeon).", "r²SCAN+rVV10 relaxation in VASP, 6 runs (98 to 101 atoms): 196 to 472 s each on 16 vCPUs (AMD EPYC, Intel Xeon).", "r²SCAN response to a field in VASP, 4 runs (98 to 101 atoms): 432 to 685 s each on 16 vCPUs (AMD EPYC, Intel Xeon).", "r²SCAN+rVV10 force constants in VASP, 4 runs (98 to 101 atoms): 333 to 536 s each on 16 vCPUs (AMD EPYC, Intel Xeon).", "r²SCAN+rVV10 elastic constants in VASP, 5 runs (98 to 101 atoms): 475 to 720 s each on 16 vCPUs (AMD EPYC, Intel Xeon).", "HSE06 levels in VASP, 4 runs (98 to 101 atoms): 95 to 150 s each on 16 vCPUs (AMD EPYC, Intel Xeon).", "r²SCAN optical spectrum in VASP, 4 runs (98 to 101 atoms): 277 to 398 s each on 16 vCPUs (Intel Xeon).", "r²SCAN response to a field in VASP (again, by damped steps, as the Born charges had missed their sum rule) (101 atoms): 939 s on 16 vCPUs (Intel Xeon).", "r²SCAN+rVV10 elastic constants in VASP, with no result: 821 s on 16 vCPUs (AMD EPYC)."]}